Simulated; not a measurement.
{"material": "amorphous Hf₀.₉Zn₀.₁O₁.₁₆N₀.₅ on 4H-SiC", "family": "amorphous insulators on GaN and silicon carbide", "design": {"channel": "4H-SiC", "host": "Hf", "guest": "Zn", "share": 0.1, "nitrogen": 0.3}, "what": "one cell of amorphous Hf₀.₉Zn₀.₁O₁.₁₆N₀.₅", "formula": "Hf36Zn4N20O46", "method": "Quenched from the melt with the learned potential PET-MAD, which also gave the vibrations, and relaxed with its cell in r²SCAN (our DFT code). The gap with vibrations is from one snapshot, so its difference from the gap at rest is noisy. A gap is at Γ. It passes over one filled level for every 20 anions, and up to as many empty ones that are spread over fewer than ten atoms. The optical permittivity is from r²SCAN in VASP.", "check_against_measurements": {"summary": "Barriers for holes were compared with 18 photoemission values from three groups, mostly of simple oxides on GaN. A change of insulator within one group's values was 0.63 eV off, against 1.03 eV for predicting no change, but among the metal oxides alone it was hardly better than predicting no change. Barriers for electrons failed the same check (1.6 eV off, no better than no change), and oxynitrides, the interface's own dipole and the other properties are unchecked.", "properties": {"barrier for holes": {"bar": "missed, with an error in a change of 0.63 eV, where 0.5 was allowed and predicting no change gives 1.03", "least_change_taken_as_resolved": "0.65 eV"}}, "failed": {"barrier for electrons": "an error in a change of 1.63 eV, against a bar of 0.50 and 1.60 for predicting no change"}}, "known_limit": "Against 12 measured cases on GaN and SiC, ten of this method's conduction edges were within about 0.8 eV, as often high as low. MgO's was about 3 eV too low, and that of an oxide of Al and Ti 1.5 eV too high. So a change in the barrier for electrons between insulators was no better than predicting none.", "caveats": ["By our own rule, a cell is partly crystallised if its cations' strongest Bragg peak is over half a perfect crystal's. Glassy ones have 0.15 to 0.4 of it, and some lie between.", "The hybrid's gaps of these glasses can miss those of real films by about 2 eV either way. Silica's is 9.9 eV against a measured 8.9 (Afanas'ev and Stesmans, 2000), and MgO's barriers on GaN are 2.3 eV for holes and 0.1 for electrons, against a measured 1.2 and 2.8 (Supardan and colleagues, 2019)."], "quench_ps": 14.1, "partly_crystallised": false, "density_g_cm3": 9.241, "optical_permittivity_zz": 4.971, "gap_ev": {"r2scan": 2.767, "hse06": 3.564, "dielectric_dependent_pbe0": 3.931, "dielectric_dependent_pbe0_with_vibrations": 3.717}, "cations": {"Hf": {"anions_around": 6.333, "median_bond_angstrom": 2.127}, "Zn": {"anions_around": 3.25, "median_bond_angstrom": 1.96}}, "largest_force_left_ev_angstrom": 0.017, "structure_from_learned_potential": {"lattice_angstrom": [[11.13, 0.0, 0.0], [0.0, 11.13, 0.0], [0.0, 0.0, 11.13]], "sites_fractional": [["O", 0.5692, 0.7421, 0.944], ["Hf", 0.6872, 0.7899, 0.8176], ["Hf", 0.4511, 0.3958, 0.5132], ["Hf", 0.0216, 0.3428, 0.3007], ["Hf", 0.4212, 0.3222, 0.7743], ["Hf", 0.243, 0.5919, 0.8928], ["O", 0.439, 0.5458, 0.1821], ["O", 0.056, 0.2388, 0.8738], ["O", 0.523, 0.3067, 0.3671], ["N", 0.8108, 0.6729, 0.4285], ["O", 0.0719, 0.1361, 0.299], ["O", 0.2865, 0.1434, 0.4172], ["Zn", 0.0214, 0.8537, 0.4654], ["Hf", 0.336, 0.0611, 0.6397], ["N", 0.4016, 0.4826, 0.8911], ["Hf", 0.7938, 0.0101, 0.0537], ["Hf", 0.0247, 0.929, 0.1861], ["Hf", 0.6956, 0.3734, 0.3386], ["Hf", 0.8291, 0.4265, 0.0512], ["Hf", 0.2435, 0.1438, 0.2268], ["O", 0.5304, 0.4418, 0.6682], ["O", 0.0845, 0.6873, 0.8327], ["O", 0.1759, 0.521, 0.0682], ["N", 0.7924, 0.1973, 0.9981], ["N", 0.8639, 0.4216, 0.864], ["Hf", 0.2207, 0.5596, 0.5704], ["Hf", 0.528, 0.9677, 0.1759], ["N", 0.0405, 0.4789, 0.6145], ["O", 0.395, 0.938, 0.0464], ["Hf", 0.6845, 0.4459, 0.7867], ["N", 0.976, 0.3358, 0.1207], ["O", 0.9663, 0.2311, 0.6676], ["Zn", 0.4498, 0.6023, 0.7354], ["O", 0.2046, 0.9639, 0.2081], ["O", 0.8962, 0.5729, 0.112], ["Hf", 0.2648, 0.5079, 0.2579], ["N", 0.9469, 0.009, 0.4974], ["Hf", 0.7909, 0.0618, 0.394], ["Hf", 0.1248, 0.3284, 0.7008], ["N", 0.0846, 0.5206, 0.3132], ["O", 0.8098, 0.5136, 0.6445], ["O", 0.8774, 0.4476, 0.3893], ["N", 0.2894, 0.6592, 0.7113], ["Hf", 0.1231, 0.3476, 0.0241], ["Hf", 0.8825, 0.3472, 0.555], ["O", 0.8633, 0.0101, 0.2328], ["N", 0.9803, 0.9959, 0.0166], ["O", 0.6901, 0.3544, 0.1612], ["N", 0.9941, 0.7738, 0.308], ["Hf", 0.602, 0.8953, 0.5509], ["O", 0.2155, 0.1883, 0.047], ["O", 0.5421, 0.7269, 0.4945], ["O", 0.6211, 0.078, 0.2983], ["N", 0.0915, 0.7128, 0.5535], ["O", 0.8925, 0.801, 0.1097], ["O", 0.4464, 0.8167, 0.2497], ["O", 0.6541, 0.4843, 0.971], ["Hf", 0.9687, 0.8209, 0.9283], ["O", 0.0246, 0.9058, 0.7692], ["Hf", 0.0456, 0.6569, 0.1686], ["Hf", 0.9769, 0.6106, 0.4387], ["O", 0.346, 0.6955, 0.9974], ["O", 0.0549, 0.2886, 0.4752], ["O", 0.6586, 0.0729, 0.534], ["Hf", 0.6202, 0.1384, 0.7054], ["N", 0.3485, 0.5314, 0.4252], ["O", 0.683, 0.889, 0.1471], ["O", 0.5893, 0.0641, 0.0203], ["O", 0.4186, 0.1111, 0.2317], ["O", 0.2067, 0.3316, 0.2286], ["O", 0.1903, 0.1656, 0.6478], ["Hf", 0.1072, 0.112, 0.4842], ["Hf", 0.6961, 0.6313, 0.5539], ["Hf", 0.7841, 0.7762, 0.2696], ["Zn", 0.0986, 0.095, 0.9618], ["O", 0.6486, 0.6568, 0.2407], ["N", 0.4044, 0.1371, 0.8113], ["O", 0.8523, 0.6926, 0.8369], ["O", 0.792, 0.9003, 0.9121], ["N", 0.5968, 0.2821, 0.8431], ["N", 0.5762, 0.948, 0.744], ["O", 0.6079, 0.5001, 0.4465], ["O", 0.2378, 0.6848, 0.2396], ["N", 0.1137, 0.7916, 0.0557], ["Hf", 0.496, 0.659, 0.3267], ["Hf", 0.5046, 0.588, 0.0129], ["Hf", 0.9595, 0.5565, 0.7725], ["Hf", 0.445, 0.9758, 0.875], ["N", 0.4671, 0.2143, 0.5951], ["O", 0.3116, 0.918, 0.7662], ["O", 0.4413, 0.975, 0.507], ["O", 0.7463, 0.297, 0.6764], ["N", 0.2914, 0.3985, 0.6451], ["O", 0.7316, 0.7966, 0.6358], ["Hf", 0.1674, 0.8161, 0.6898], ["Hf", 0.283, 0.8133, 0.1246], ["N", 0.7959, 0.2455, 0.4151], ["O", 0.712, 0.8886, 0.3988], ["Hf", 0.6238, 0.2406, 0.0176], ["Zn", 0.9138, 0.9974, 0.6679], ["Hf", 0.4838, 0.1316, 0.4123], ["Hf", 0.8706, 0.2316, 0.8284], ["O", 0.7933, 0.0838, 0.7556], ["O", 0.12, 0.4505, 0.851], ["O", 0.1914, 0.9535, 0.5639], ["O", 0.6223, 0.6232, 0.7457]]}, "structure_after_r2scan": {"lattice_angstrom": [[11.252, 0.005, -0.112], [0.005, 11.26, 0.026], [-0.112, 0.026, 10.927]], "sites_fractional": [["O", 0.5614, 0.7509, 0.9337], ["Hf", 0.6892, 0.7887, 0.8145], ["Hf", 0.4523, 0.3968, 0.5105], ["Hf", 0.023, 0.3605, 0.3023], ["Hf", 0.4262, 0.3193, 0.7739], ["Hf", 0.2471, 0.5867, 0.8914], ["O", 0.4374, 0.5438, 0.1808], ["O", 0.0564, 0.2407, 0.8773], ["O", 0.5182, 0.3094, 0.3601], ["N", 0.8124, 0.6755, 0.4265], ["O", 0.0756, 0.1001, 0.3012], ["O", 0.2871, 0.1432, 0.425], ["Zn", 0.0026, 0.8487, 0.4725], ["Hf", 0.3328, 0.0644, 0.6305], ["N", 0.4097, 0.4877, 0.8896], ["Hf", 0.7962, 0.9986, 0.0512], ["Hf", 0.0273, 0.9365, 0.1913], ["Hf", 0.6896, 0.3738, 0.3368], ["Hf", 0.8276, 0.447, 0.0562], ["Hf", 0.2426, 0.1389, 0.2365], ["O", 0.5312, 0.4396, 0.6692], ["O", 0.0889, 0.6842, 0.835], ["O", 0.1865, 0.5136, 0.0693], ["N", 0.7959, 0.185, 0.0009], ["N", 0.8666, 0.4258, 0.8697], ["Hf", 0.222, 0.5577, 0.5657], ["Hf", 0.5252, 0.9663, 0.1724], ["N", 0.0397, 0.474, 0.6095], ["O", 0.3947, 0.9331, 0.0402], ["Hf", 0.6857, 0.4504, 0.7894], ["N", 0.9735, 0.3476, 0.1208], ["O", 0.9656, 0.2343, 0.6705], ["Zn", 0.4508, 0.6018, 0.7347], ["O", 0.2112, 0.963, 0.1974], ["O", 0.8928, 0.5875, 0.1327], ["Hf", 0.269, 0.5051, 0.255], ["N", 0.9374, 0.0068, 0.5049], ["Hf", 0.7854, 0.0623, 0.392], ["Hf", 0.1247, 0.3286, 0.6998], ["N", 0.0921, 0.5265, 0.3272], ["O", 0.8124, 0.5148, 0.6411], ["O", 0.8739, 0.4443, 0.3858], ["N", 0.2901, 0.6586, 0.7071], ["Hf", 0.1209, 0.3472, 0.0267], ["Hf", 0.8757, 0.3408, 0.5549], ["O", 0.8622, 0.0141, 0.234], ["N", 0.9854, 0.9954, 0.0155], ["O", 0.694, 0.3575, 0.1557], ["N", 0.9915, 0.7785, 0.3079], ["Hf", 0.6011, 0.8948, 0.548], ["O", 0.2155, 0.1922, 0.0537], ["O", 0.5435, 0.7278, 0.491], ["O", 0.6214, 0.0848, 0.2894], ["N", 0.0839, 0.7102, 0.5603], ["O", 0.884, 0.8191, 0.1041], ["O", 0.4467, 0.8144, 0.2459], ["O", 0.6629, 0.5085, 0.9694], ["Hf", 0.9726, 0.819, 0.9286], ["O", 0.0301, 0.9035, 0.7707], ["Hf", 0.0519, 0.6625, 0.1828], ["Hf", 0.972, 0.6031, 0.4514], ["O", 0.3444, 0.6944, 0.9963], ["O", 0.0387, 0.2748, 0.4639], ["O", 0.6519, 0.072, 0.5322], ["Hf", 0.6216, 0.1364, 0.7073], ["N", 0.3519, 0.5339, 0.4261], ["O", 0.6785, 0.8876, 0.1469], ["O", 0.5881, 0.0586, 0.0162], ["O", 0.4146, 0.1025, 0.2349], ["O", 0.2005, 0.3301, 0.2398], ["O", 0.1873, 0.1654, 0.6489], ["Hf", 0.0961, 0.1022, 0.4882], ["Hf", 0.6965, 0.6325, 0.551], ["Hf", 0.7834, 0.775, 0.2622], ["Zn", 0.103, 0.0949, 0.964], ["O", 0.6443, 0.6577, 0.2316], ["N", 0.4175, 0.1326, 0.8033], ["O", 0.8566, 0.6892, 0.8368], ["O", 0.7975, 0.8997, 0.8995], ["N", 0.5988, 0.2885, 0.8524], ["N", 0.5843, 0.9452, 0.7414], ["O", 0.6074, 0.5019, 0.4433], ["O", 0.2404, 0.682, 0.2411], ["N", 0.1109, 0.7874, 0.0608], ["Hf", 0.496, 0.6581, 0.3237], ["Hf", 0.5074, 0.5962, 0.0126], ["Hf", 0.9628, 0.5568, 0.7729], ["Hf", 0.4505, 0.9689, 0.869], ["N", 0.4687, 0.2186, 0.5926], ["O", 0.3154, 0.9191, 0.7583], ["O", 0.4419, 0.9771, 0.5041], ["O", 0.7475, 0.3003, 0.685], ["N", 0.2901, 0.3982, 0.6437], ["O", 0.7325, 0.7955, 0.632], ["Hf", 0.1694, 0.8149, 0.6898], ["Hf", 0.2831, 0.8125, 0.1237], ["N", 0.7777, 0.2455, 0.4233], ["O", 0.7103, 0.891, 0.3948], ["Hf", 0.6329, 0.2304, 0.0238], ["Zn", 0.9089, 0.9936, 0.6784], ["Hf", 0.4888, 0.1337, 0.4117], ["Hf", 0.8722, 0.2344, 0.8357], ["O", 0.7936, 0.0898, 0.7563], ["O", 0.1215, 0.449, 0.8512], ["O", 0.187, 0.9517, 0.5602], ["O", 0.6242, 0.623, 0.7396]]}, "run_times": ["r²SCAN and HSE06 on the channel's crystal in our DFT code (8 atoms): 8 s on 16 vCPUs (Intel Xeon).", "melt, quench and vibrations of the glass with PET-MAD, 6 runs (106 atoms): 1,632 to 2,166 s each on 4 vCPUs (AMD EPYC).", "r²SCAN relaxation of the glass in our DFT code, 6 runs (106 atoms): 338 to 755 s each on 16 vCPUs (Intel Xeon).", "levels of the glass in our DFT code, once with HSE06 and twice with dielectric-dependent PBE0, 6 runs (106 atoms): 759 to 1,312 s each on 16 vCPUs (Intel Xeon).", "melt and quench of the insulator on the channel with PET-MAD, 10 runs (279 atoms): 999 to 1,825 s each on 16 vCPUs (AMD EPYC).", "r²SCAN relaxation of the stack in our DFT code, 10 runs (375 atoms): 282 to 526 s each on 16 vCPUs (Intel Xeon)."]}